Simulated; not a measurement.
{"formula": "NbB2", "space_group": "I4_1/amd", "property": "Bader charges", "method": {"name": "r²SCAN, with Bader's analysis of the density", "program": "our DFT code", "known_error": "In our tests on over 100 crystals, our DFT code's and VASP's mean charges of an element differed by 0.01 e in the median, and by about 0.3 e at most, in perchlorates, where our DFT code's match a calculation with all the electrons."}, "notes": ["A Bader charge is not an oxidation state: in a salt it's usually smaller, and in an alloy it also counts how the atoms share the space.", "Our own script averages the atoms' charges, and gives any maximum of the density on a bond between two like atoms of a non-metal or metalloid to those atoms.", "Electrons between the atoms, as in an electride, count as an atom's unless the density has a maximum there."], "caution": "The crystal's structure or ground state is in some doubt; see the notes after the results.", "values": {"mean_charges_e": {"Nb": 1.44, "B": -0.72}, "mean_basin_volumes_Å3": {"Nb": 11.2, "B": 8.2}}, "structure": {"origin_choice": 2, "cell": {"a": 3.201, "c": 10.79}, "sites": [["Nb", "4a", 0, 0.75, 0.125], ["B", "8e", 0, 0.25, 0.2918]], "relaxed_in": "r²SCAN", "starting_structure": "a calculated one from the Alexandria database"}, "ground_state": {"method": "r²SCAN", "program": "our DFT code", "energy_above_hull_meV_per_atom": 19, "magnetic_order": "none"}, "notes_on_the_results": {"notes": ["The remaining notes are on the crystal's structure and ground state.", "Another structure of this formula, one from the Materials Project in space group P6/mmm, lies 17 meV per atom below the crystal."]}, "run_times": {"this_property": ["Our DFT code, r²SCAN single point with Bader charges (6 atoms, 1,728 k-points): 9 s on 4 vCPUs (AMD EPYC)."]}}